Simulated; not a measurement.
{"formula": "Ru2O5", "space_group": "C2/m", "property": "infrared spectrum", "method": {"name": "r²SCAN, from the harmonic vibrations at Γ and the Born charges, with those charges from Berry phases, and with the electronic permittivity in PBEsol+U (U = 3.5 eV on Ru)", "program": "dft", "known_error": "In our tests of r²SCAN on 200 measured infrared and Raman lines of 41 crystals, half of the frequencies were within 1.6% and nine in ten within 7%, soft ones worst, but no intensity was compared with a measurement; none of those tests was on a magnet."}, "notes": ["By symmetry, the optical modes are 6Ag + 3Bg, seen in Raman spectra alone; and 3Au + 6Bu, seen in infrared spectra alone.", "Only a few kinds of bond are examined in naming a mode's motion, so it may also stretch others.", "The lines are at their harmonic, transverse frequencies. Stability away from Γ wasn't calculated. Intensities are areas, averaged over directions and for a mole of the formula as it's written. A relative one has the largest as 100, and is null where symmetry forbids the line. Brackets give the direction of the field that is absorbed. Only the main shares of the kinetic energy are given.", "The remaining notes are on the crystal's structure and ground state.", "r²SCAN can choose the wrong magnetic order, or give one to a crystal that really has none."], "caution": "Some of these results are doubtful; see the notes after them.", "values": {"infrared_active_lines": 9, "strongest_line_cm-1": 495, "its_intensity_km_per_mol": 3479, "total_intensity_km_per_mol": 10485, "highest_polar_longitudinal_frequency_cm-1": 840, "lines": [{"frequency_cm-1": 144, "symmetry": "Bg", "relative_intensity": null, "raman_active": true, "kinetic_energy": "Ru 98%"}, {"frequency_cm-1": 252, "symmetry": "Bg", "relative_intensity": null, "raman_active": true, "kinetic_energy": "O 100%"}, {"frequency_cm-1": 268, "symmetry": "Ag", "relative_intensity": null, "raman_active": true, "kinetic_energy": "Ru 96%"}, {"frequency_cm-1": 286, "symmetry": "Bu (⊥ b)", "relative_intensity": 0, "raman_active": false, "kinetic_energy": "O 96%"}, {"frequency_cm-1": 298, "symmetry": "Au (∥ b)", "relative_intensity": 0, "raman_active": false, "kinetic_energy": "O 99%"}, {"frequency_cm-1": 300, "symmetry": "Ag", "relative_intensity": null, "raman_active": true, "kinetic_energy": "O 97%"}, {"frequency_cm-1": 344, "symmetry": "Bu (⊥ b)", "relative_intensity": 27, "raman_active": false, "kinetic_energy": "O 83%, Ru 17%"}, {"frequency_cm-1": 363, "symmetry": "Au (∥ b)", "relative_intensity": 26, "raman_active": false, "kinetic_energy": "O 78%, Ru 22%"}, {"frequency_cm-1": 370, "symmetry": "Ag", "relative_intensity": null, "raman_active": true, "kinetic_energy": "Ru 93%"}, {"frequency_cm-1": 481, "symmetry": "Bu (⊥ b)", "relative_intensity": 26, "raman_active": false, "kinetic_energy": "O 95%", "motion": "stretches Ru–O"}, {"frequency_cm-1": 495, "symmetry": "Au (∥ b)", "relative_intensity": 100, "raman_active": false, "kinetic_energy": "O 94%", "motion": "stretches Ru–O"}, {"frequency_cm-1": 498, "symmetry": "Ag", "relative_intensity": null, "raman_active": true, "kinetic_energy": "O 100%", "motion": "stretches Ru–O"}, {"frequency_cm-1": 547, "symmetry": "Ag", "relative_intensity": null, "raman_active": true, "kinetic_energy": "O 99%", "motion": "stretches Ru–O"}, {"frequency_cm-1": 549, "symmetry": "Bu (⊥ b)", "relative_intensity": 29, "raman_active": false, "kinetic_energy": "O 83%, Ru 17%", "motion": "stretches Ru–O"}, {"frequency_cm-1": 592, "symmetry": "Bg", "relative_intensity": null, "raman_active": true, "kinetic_energy": "O 98%", "motion": "stretches Ru–O"}, {"frequency_cm-1": 629, "symmetry": "Bu (⊥ b)", "relative_intensity": 46, "raman_active": false, "kinetic_energy": "O 90%", "motion": "stretches Ru–O"}, {"frequency_cm-1": 678, "symmetry": "Ag", "relative_intensity": null, "raman_active": true, "kinetic_energy": "O 93%", "motion": "stretches Ru–O"}, {"frequency_cm-1": 812, "symmetry": "Bu (⊥ b)", "relative_intensity": 46, "raman_active": false, "kinetic_energy": "O 96%", "motion": "stretches Ru–O"}]}, "structure": {"cell": {"a": 9.386, "b": 3.858, "c": 6.118, "beta": 128.14}, "sites": [["Ru", "4i", 0.087, 0, 0.8009], ["O", "2a", 0, 0, 0], ["O", "4i", 0.141, 0, 0.5435], ["O", "4i", 0.3558, 0, 0.1358]], "relaxed_in": "r²SCAN", "starting_structure": "a calculated one from the Open Quantum Materials Database"}, "ground_state": {"method": "r²SCAN", "program": "dft", "energy_above_hull_meV_per_atom": 91, "magnetic_order": "antiferromagnetic"}, "notes_on_the_results": {"notes": ["For one entry of the Born tensor of the site O1, r²SCAN gives 2.73 e and HSE06 gives 5.27 e. So large a difference is rare in our runs, and either calculation's Born charges may be far off, as may any figure that rests on them.", "HSE06 gave no electronic permittivity. The response to a field didn't converge with the k-points of our usual mesh, and no finer one was run. So PBEsol stood in for HSE06, with a U of 3.5 eV on Ru. In our tests PBEsol+U's value was 8 to 34% above HSE06's in seven magnets, and 81% in one with a narrow gap, so it doesn't compare well with another crystal's in HSE06.", "The Born charges, as means over directions and each element's atoms, are 5.75 for Ru and −2.30 for O. A line's dipole needn't follow from the mean Born charges, since their principal values run from 4.00 to 6.92 for Ru and from −6.07 to −0.40 for O.", "The remaining notes are on the crystal's structure and ground state.", "The crystal's relaxation began in space group P-1 with 7 atoms in the primitive cell, and ended within 0.03 Å of the higher symmetry of space group C2/m.", "The crystal lies 91 meV per atom above another structure of this formula, one from Alexandria in space group C2/c.", "Without a U, the gap in r²SCAN of a compound with moments on an open d shell can be several times too narrow.", "The ground state leaves out spin–orbit coupling, which is strong on Ru, and can change or remove the moments, and with them the order and any gap."]}, "run_times": {"this_property": ["r²SCAN finite-difference Γ-point phonons with their ground state (7 atoms, 400 k-points, spin-polarised): 3.0 min on 16 vCPUs (AMD EPYC).", "r²SCAN single point with Berry-phase polarisation, 15 runs (7 atoms, 10×10×10 k-mesh, spin-polarised): 11 to 37 s each on 16 vCPUs (AMD EPYC), summing to 5.2 min.", "HSE06 single point (7 atoms, 96 k-points, spin-polarised): 26 s on 16 vCPUs (AMD EPYC).", "HSE06 DFPT permittivity and Born charges with their ground state (7 atoms, 96 k-points, spin-polarised): 23 min on 16 vCPUs (AMD EPYC).", "PBEsol+U single point, 2 runs (7 atoms, spin-polarised): 7 s (96 k-points) and 19 s (400 k-points) on 4 vCPUs (AMD EPYC).", "PBEsol+U single point with band energies (7 atoms, 400 k-points, bands at 388 k-points, spin-polarised): 15 s on 16 vCPUs (AMD EPYC).", "PBEsol+U single point with band energies, 2 runs (7 atoms, 400 k-points, spin-polarised): 18 s (bands at 30 k-points) and 20 s (bands at 45 k-points) on 4 vCPUs (AMD EPYC).", "PBEsol+U DFPT permittivity and Born charges with their ground state (7 atoms, 288 k-points, further k-points of its own for the field's response, spin-polarised): 33 s on 16 vCPUs (AMD EPYC).", "Together these used 8.6 vCPU-hours."]}}